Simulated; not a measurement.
{"formula": "FrRbI2", "space_group": "R-3m", "property": "spin–orbit splittings at the band edges", "method": {"name": "r²SCAN with spin–orbit coupling", "program": "dft", "known_error": "In our tests on 11 semiconductors with no atom heavier than tellurium, r²SCAN's split-off energies were typically 5% under the measured ones (in Carrier and Wei, arXiv:cond-mat/0403409), while its gaps are usually too narrow, and its spin splittings have had only one test against measurement (Sakano et al., arXiv:1205.3005)."}, "notes": ["The bands, and so the gap, were made self-consistent with spin–orbit coupling, with no atom moved.", "The crystal has an inversion, which with time reversal keeps every level twofold, so no band's spins are split.", "The remaining notes are on the crystal's structure and ground state.", "Nearly all the compounds of Fr from which the hull is built are copies of like elements' compounds, so a missing competing phase is likelier than usual.", "The gap of a halide in r²SCAN+rVV10 is typically 25 to 35% too narrow, by our tests.", "With spin–orbit coupling a gap in r²SCAN+rVV10 is usually too narrow, so it needn't be nearer the real one than the gap without."], "values": {"r²SCAN_gap_without_the_coupling_eV": 4.29, "r²SCAN_gap_with_the_coupling_eV": 3.96, "valence_top_at": "Γ", "conduction_bottom_at": "Γ", "valence_spin_splitting_meV": 0, "valence_spin_splitting_coefficient_α_eV_Å": 0, "conduction_spin_splitting_meV": 0, "conduction_spin_splitting_coefficient_α_eV_Å": 0}, "structure": {"cell": {"a": 5.316, "c": 26.447}, "sites": [["Fr", "3a", 0, 0, 0], ["Rb", "3b", 0, 0, 0.5], ["I", "6c", 0, 0, 0.243]], "relaxed_in": "r²SCAN+rVV10", "starting_structure": "a guess, made by putting other elements into another crystal's structure, with its cell estimated from like compounds, by learned potentials and a fit to DFT's volumes"}, "ground_state": {"method": "r²SCAN+rVV10", "program": "dft", "energy_above_hull_meV_per_atom": 32, "magnetic_order": "none"}, "notes_on_the_results": {"notes": ["Without the coupling, the valence edge at Γ has three levels within 15 meV. With it, the second pair of levels there lies 19 meV lower than the first, and the third 413 meV lower. The closest fit to one threefold level has a split-off energy of 404 meV. That doesn't count as a value, since without the coupling another level lies 353 meV lower, and the coupling here may be strong enough to mingle the two.", "Without the coupling, the conduction edge isn't a threefold level that lies clear of the other bands, so it gets no split-off energy."]}, "run_times": {"this_property": ["r²SCAN single point, 2 runs (4 atoms): 7 s (49 k-points) and 11 s (196 k-points) on 4 vCPUs (Intel Xeon).", "r²SCAN single point with band energies, 2 runs (4 atoms, 49 k-points): 7 s (bands at 3 k-points) and 14 s (bands at 35 k-points) on 4 vCPUs (Intel Xeon).", "r²SCAN+SOC single point with band energies (4 atoms, 49 k-points, with a search for the band edges over many further k-points): 37 s on 16 vCPUs (Intel Xeon).", "Together these used 12 vCPU-minutes."]}}